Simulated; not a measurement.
{"formula": "Ac6PuO12", "space_group": "R-3", "property": "relaxed structure and formation energy", "method": {"name": "r²SCAN", "program": "dft", "known_error": "On compounds of Pa to Cm in our tests, with or without rVV10, it missed over 50 measured formation enthalpies by 0.07 to 0.08 eV per atom and 147 volumes by 2.2% on average."}, "notes": ["A learned potential took the relaxation's first steps, and DFT finished it. No distortion of lower symmetry was looked for, except any that an order of spins or orbitals brings, so the crystal may be unstable against one.", "The values with spin–orbit coupling rest on a further run, with no atom moved and the spins started along c. All the others leave it out. With Pa to Cm we haven't tested the coupling's effect on the formation energy against measurement, and it can differ much between functionals and between programs.", "The hull is built from a list of measured and predicted phases of these elements, in the same method. Most of those were relaxed by a learned potential and then loosely by DFT, which in a few left the potential's cell as it was.", "In our tests the cohesive energies of Th to Cm missed by up to 1 eV per atom.", "The density takes Pu's mass number as 244.", "A label such as O1 counts that element's sites, in the structure's order.", "The formation energy is relative to fcc Ac, distorted δ-Pu (not its usual form, antiferromagnetic in r²SCAN, unlike the real metal) and O₂ molecules.", "Our list of phases has no other structure of this formula, so none was compared.", "A partly filled 5f shell has several states in r²SCAN, and a calculation can end in one that is up to 0.1 eV per atom above the lowest, with another gap and another ranking of the magnetic orders.", "The moments on plutonium are the spins alone, without the orbital moment, which opposes the spin and is usually as large or larger. The real moments on plutonium, and their order, may be quite different, or they may vanish.", "Actinium and plutonium have no stable isotopes, so this crystal is radioactive.", "With spin–orbit coupling a gap in r²SCAN is usually too narrow, so it needn't be nearer the real one than the gap without.", "r²SCAN can choose the wrong magnetic order, or give one to a crystal that really has none."], "caution": "Some of these results are doubtful; see the notes after them.", "values": {"formation_energy_eV_per_atom": -3.519, "energy_above_hull_meV_per_atom": 0, "cohesive_energy_eV_per_atom": 6.6, "band_gap_eV": 0.98, "gap_is_direct": false, "least_direct_gap_eV": 0.99, "density_g_per_cm3": 8.62, "volume_Å3_per_atom": 18.23, "magnetic_order": "ferromagnetic", "kind_of_order_is_decided_in_this_method": false, "net_moment_μB_per_formula_unit": 2.0, "formation_energy_with_spin_orbit_eV_per_atom": -3.541, "band_gap_with_spin_orbit_eV": 0.87, "dimensions_of_bonding": 3, "is_polar": false, "nearest_neighbours_Å": {"Pu–O": 2.1, "Ac–O": 2.44}, "neighbours": {"Ac": "7 O at 2.44 to 2.86 Å", "Pu": "6 O at 2.10 Å [PuO₆ octahedron, angles 84 to 96°]", "O1": "4 Ac at 2.44 to 2.53 Å", "O2": "1 Pu at 2.10 Å and 3 Ac (1 at 2.65, 1 at 2.70 and 1 at 2.86 Å)"}, "shortest_distances_of_other_pairs_Å": {"Ac–Pu": 3.96, "Ac–Ac": 3.97}, "lowest_mixture_of_other_formulas": [{"formula": "Ac3PuO7", "space_group": "Cmcm", "share_of_atoms": 0.579, "formation_energy_eV_per_atom": -3.562, "structure_is_from": "Alexandria"}, {"formula": "Ac2O3", "space_group": "P-3m1", "share_of_atoms": 0.263, "formation_energy_eV_per_atom": -3.6, "structure_is_from": "the Materials Project"}, {"formula": "Ac2O2(O2)", "space_group": "C2/m", "share_of_atoms": 0.158, "formation_energy_eV_per_atom": -3.087, "structure_is_by_analogy": true}], "energy_above_that_mixture_meV_per_atom": -22}, "structure": {"cell": {"a": 10.785, "c": 10.315}, "sites": [["Ac", "18f", 0.0462, 0.2537, 0.6489], ["Pu", "3a", 0, 0, 0], ["O", "18f", 0.0381, 0.2275, 0.4048], ["O", "18f", 0.0411, 0.1834, 0.8956]], "relaxed_in": "r²SCAN", "before_relaxation": {"source": "a calculated one from the Alexandria database", "space_group": "R-3", "cell": {"a": 10.821, "c": 10.346}, "sites": [["Ac", "18f", 0.0458, 0.2534, 0.6487], ["Pu", "3a", 0, 0, 0], ["O", "18f", 0.0376, 0.2272, 0.4045], ["O", "18f", 0.0399, 0.1834, 0.8951]]}}, "notes_on_the_results": {"notes": ["Through its 7 O, Ac shares edges with 8 Ac and 1 Pu, and corners with 2 Ac and 1 Pu. Through its 6 O, Pu shares edges with 6 Ac, and corners with 6 Ac.", "The relaxed crystal is itself among the listed phases, one from Alexandria.", "The magnetic order is undecided, since the lowest states are too close to rank with confidence. The spins lie 7.1 Å or more apart and hardly couple, so they would be paramagnetic at all but the lowest temperatures.", "A distortion to a lower symmetry shifts atoms by up to 0.02 Å, which is averaged out in the structure that is given.", "The band gap is indirect, from the zone-boundary point k = (0.5, 0, 0.5) to the zone-boundary point k = (0.5, 0.5, 0). Both edges of the gap belong to the majority spin. The least direct gap within one spin lies at the zone-boundary point k = (0.5, 0, 0.5). r²SCAN puts the filled 5f levels of plutonium too high and the empty ones too low, so the real gap may be much wider than r²SCAN's, as it was by 1.5 to 2 eV in our tests of three dioxides. Here k is in the reciprocal axes of the conventional cell."]}, "run_times": {"relaxation_and_ground_state": ["The learned potential PET-OMat, first guess at the structure, which DFT may not use (19 atoms): 8 s on 4 vCPUs (Intel Xeon).", "r²SCAN single point, 8 runs (19 atoms): from 15 s (100 k-points, light settings) to 4.3 min (60 k-points, spin-polarised, light settings) on 4 vCPUs, summing to 14 min.", "r²SCAN single point, 7 runs (spin-polarised): from 9 s (38 atoms, 30 k-points, light settings) to 2.1 min (38 atoms, 56 k-points, light settings) on one H100 GPU, summing to 3.8 min.", "r²SCAN single point, 14 runs (spin-polarised): from 25 s (19 atoms, 100 k-points, light settings) to 5.0 min (38 atoms, 64 k-points, light settings) on 16 vCPUs, summing to 24 min.", "r²SCAN relaxation, 3 runs (spin-polarised): from 28 s (19 atoms, 128 k-points, 6 steps) to 64 s (19 atoms, 60 k-points, 14 steps) on one H100 GPU, summing to 2.3 min.", "r²SCAN single point with band energies, 2 runs (19 atoms, spin-polarised): 9 s (48 k-points, bands at 20 k-points) and 23 s (128 k-points, bands at 246 k-points) on one H100 GPU.", "r²SCAN single point with band energies (19 atoms, 128 k-points, bands at 60 k-points, spin-polarised): 95 s on 16 vCPUs (AMD EPYC).", "r²SCAN+SOC single point with band energies (19 atoms, 48 k-points, bands at 20 k-points): 7.2 min on 16 vCPUs (AMD EPYC).", "r²SCAN+SOC single point with band energies (19 atoms, 48 k-points, with a search for the band edges over many further k-points): 84 s on one H100 GPU.", "Together these used 9.7 vCPU-hours and 8.0 min of an H100."]}}